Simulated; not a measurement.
{"formula": "SrIr2Zn5", "space_group": "Immm", "property": "optical response and colour of a metal", "method": {"name": "r²SCAN", "program": "dft", "known_error": "In our tests on 21 metals, its reflectance near 633 nm missed the measured one by 4 percentage points in the median, but by 19 to 28 in copper, TiN and AuAl₂, and in an earlier test by 38 in VN."}, "notes": ["The spectrum is that of independent particles, without local fields or spin–orbit coupling. The free electrons' damping isn't calculated, but taken as 0.1 eV. The transitions between bands are smeared by 0.1 eV, and their lifetimes, which would smooth peaks and dips, are left out.", "A reflectance is a flat surface's at normal incidence, and the colour is that of its mirror reflection in daylight. They and ε are means over polarisations. The film is free-standing and has that mean ε, and the sunlight is AM1.5G. The sphere is far smaller than the wavelength, and a value for a range is a mean over photon energy. The dip is the lowest clear local minimum from 390 to 750 nm, and its place is only rough.", "The lowest plasmon is taken as the first energy at which ε₁ rises through zero with an ε₂ under 2, or under 5 if that zero is sharp. The strongest peak of energy loss can lie far higher. Over 8 eV ε₁ often grazes zero, so the plasmon can be many eV wide, and another zero could have counted. Its energy hasn't been tested against measurement."], "values": {"unscreened_plasma_energy_of_free_electrons_eV": 4.55, "least_unscreened_plasma_energy_over_polarisations_eV": 4.07, "polarisation_of_plasmon_and_onset": "along a", "lowest_plasmon_eV": 11.34, "interband_onset_eV": null, "reflectance_percent": {"450 nm": 57, "550 nm": 57, "633 nm": 57, "650 nm": 57}, "permittivity_at_633_nm": {"ε1": -5.5, "ε2": 18}, "dip_in_reflectance": {"wavelength_nm": 580, "reflectance_percent": 55}, "interband_ε2": {"0.5 eV": 65, "0.75 eV": 29, "1 eV": 18, "1.25 eV": 16, "1.5 eV": 19, "2 eV": 17, "3 eV": 7.6, "5 eV": 4.8}, "plasmonic_quality_−ε1/ε2_at_633_nm": 0.3, "colour_CIELAB": {"L*": 80, "a*": -2, "b*": 0, "C*": 2}, "sunlight_absorbed_by_an_opaque_piece_percent": 39, "daylight_through_a_10_nm_film_percent": 26, "width_of_hyperbolic_range_eV": 0.0, "absorption_of_a_small_sphere_in_water_um2_per_um3": {"400 to 700 nm": 21, "700 to 1350 nm": 7.1}, "mean_interband_ε2_from_800_to_2500_nm": 25}, "structure": {"cell": {"a": 4.136, "b": 7.392, "c": 10.013}, "sites": [["Sr", "2a", 0, 0, 0], ["Ir", "4j", 0.5, 0, 0.2584], ["Zn", "2d", 0.5, 0, 0.5], ["Zn", "8l", 0, 0.1813, 0.3249]], "relaxed_in": "r²SCAN", "starting_structure": "a calculated one from the Alexandria database"}, "ground_state": {"method": "r²SCAN", "program": "dft", "energy_above_hull_meV_per_atom": 76, "magnetic_order": "none"}, "notes_on_the_results": {"notes": ["The free electrons' plasma energy is 4.55 eV (4.8 along a, 4.7 along b and 4.1 along c). The plasmon is given for light polarised along a, where the crystal conducts best. That polarisation's ε₁ first rises through zero at 1.26 eV, but with an ε₂ of 16 that is too damped to count as a plasmon. The lowest zero that is sharp, or has little loss, is the plasmon at 11.34 eV.", "Up to 8 eV, the mean ε₂ of the transitions between bands has a local peak of 22 at 1.7 eV. For light polarised along a, the ε₂ of the transitions between bands is already over 1 at 0.3 eV, the lowest energy that is looked at, so no onset is given. A clear window, in which it stays under 1 just above the plasmon, is looked for only where the plasmon lies under 5 eV.", "At 633 nm, by axis, ε is −6.5 + 25i along a, −8.9 + 21i along b and −0.99 + 9.5i along c. Depending on the polarisation, it reflects 62% along a, 64% along b and 44% along c, a contrast of 20 points.", "The absorption of a small sphere of it in water has no strong, clear peak between 0.5 and 5 eV, but rises to 88 μm² per μm³ by 5 eV. The sphere's plasmon needs ε₁ near −3.5 and a small ε₂.", "From 3.30 eV to 5.28 eV, ε₁ is negative for one polarisation and positive for another, and that is the widest of several such stretches. But to count as hyperbolic it has to be larger in size than ε₂ in both, and no such range is 0.05 eV wide. Within that stretch it comes nearest at 4.96 eV, where ε is −2.3 + 4.1i along a, −1.1 + 4.0i along b and 2.1 + 6.2i along c."]}, "run_times": {"this_property": ["r²SCAN single point with independent-particle optics (8 atoms, 432 k-points, 216-point k-mesh for the optics, 113 bands, k·p interpolation between the k-points): 69 s on 4 vCPUs (AMD EPYC)."]}}